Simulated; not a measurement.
{"reaction": "[Sr(H₂O)₉]²⁺ + H₂PO₄⁻ ⇌ [Sr(H₂PO₄)(H₂O)₇]⁺ + 2 H₂O", "what": "Binding of H₂PO₄⁻, to give Sr(II) with 1 × phosphate, at a net charge of +1", "ligand": {"name": "phosphate", "as_a_neutral_molecule": "H₃PO₄", "SMILES_without_its_movable_protons,_and_with_its_donors_numbered": "[O-:1]P([O-:2])([O-:3])=[O:4]"}, "about": "An equilibrium in water at 25 °C and infinite dilution, of the sort that decides what wet etches, cleans and polishes dissolve and keep in solution. A complex here has one central atom, and is given in its lowest form found, with whatever number of bound waters that has. Ions and ligands are crossed to fill series, so many of these species would really precipitate, polymerise or react further, or form too slowly to be seen, and none of that is considered.", "series": ["Binding of H₂PO₄⁻, to give M(II) with 1 × phosphate, at a net charge of +1", "Binding of L, with a charge of −1, to give Sr(II) with 1 × L, at a net charge of +1", "Binding of H₂PO₄⁻, to give Sr(II) with n × phosphate, at a net charge of +2 − n"], "method": {"solvent": "There are two models of the water, both inside a continuum. The fuller one gives each solute 12 explicit outer waters, beyond any that are bound to its centre. The other has no outer waters. The continuum has no hydrogen bonds, and hydrates small or highly charged ions too weakly, so without outer waters a reaction that neutralises charge is often too favourable by many powers of ten.", "structures": "The learned potential OrbMol-v2, with a cheap continuum and corrections from DFT, searched the number of bound waters, the donors, the protons' places, the shape and the conformation. The lowest forms were then relaxed in B3LYP-D4 by PySCF, in C-PCM water with SMD's radii, with def2-SVP on H to F, def2-TZVP on heavier atoms (less the main groups' f functions), and diffuse functions on N, chalcogens and halogens. They were ranked by their free energy in ωB97M-V, the main method, less 8 kJ/mol for each bound water, which is our estimate of its gain from outer waters. The lowest was given outer waters, as were any close second and any likely form with one or two more bound waters, which may last only among outer ones. The lowest of those was then taken, by that method and the potential's vibrations, or by DFT's own where those were in doubt. It's used in every method. The model with no outer waters uses the form from which that cluster was begun, which needn't be its own lowest. Except under its clusters, a species is described below as it is with no outer waters.", "outer_waters": "The learned potential searched about 250 arrangements of the outer waters on that form, and B3LYP-D4 relaxed the whole of the likeliest cluster in which the solute keeps its protons and ligands. Its vibrations are from one-sided differences of DFT's forces, less the potential's estimate of their anharmonic error. A solute X has the chemical potential of X(H₂O)₁₂, less that of (H₂O)₁₂ at a twelfth of the liquid's concentration. One minimum so stands for the liquid's many arrangements. Bound waters may come off as it relaxes, which leaves more than 12 outer ones, and those further ones are subtracted at water's own chemical potential. The solute's conformation isn't searched again among the waters, so it may keep an inner hydrogen bond that they would really open. A free ligand, or an ion with only water's ligands, usually has the mean of two or three independent searches. Any CCSD(T) value with outer waters is ωB97M-V's, plus what CCSD(T) changes in the reaction without them, in which each proton is for this counted as H₃O⁺ less H₂O. There is none if a species has another form among the waters.", "free_energies": "All methods share the terms for nuclear motion: a rigid rotor with B3LYP-D4's unscaled harmonic vibrations, from differences of its forces, with Grimme's free-rotor entropy for modes under about 100 cm⁻¹. Small imaginary wavenumbers, which waters' nearly free turns often give, count as real. The terms include the spin's multiplicity and the symmetry number, which for a complex and its clusters is that of its donors on the nearest ideal polyhedron, halved if it's chiral and its ligand isn't. A linear complex has the whole molecule's, if that is larger. Other forms, conformers and orbital degeneracy aren't counted. Solutes are at 1 mol/L, and water is the pure liquid.", "energies": "Final energies are single points by PySCF, in the def2-TZVPD basis with density fitting, in SMD's continuum of water at 25 °C, with SMD18's radii for Br and I and at least 2 Å for each metal. Elements past Kr have def2's scalar-relativistic core potentials, and there is no other relativity, no spin–orbit coupling and no counterpoise correction. The second continuum is C-PCM, with 1.2 times the van der Waals radii (1.32 Å for H, and at least 2.4 Å for metals) and no surface tensions. The values in a vacuum are on the same structures. There most ions with two or more negative charges don't bind their last electrons, which only the basis holds in.", "water": "With outer waters, a water molecule's chemical potential is the step from (H₂O)₁₂ to (H₂O)₁₃, by the means of about 16 searches of each. Without them, it's that of one molecule in the continuum, at 55.34 mol/L.", "properties": "Charges, spins and Wiberg's bond orders are of ωB97M-V's orbitals in SMD, in intrinsic atomic orbitals that are built on the free atoms' Hartree–Fock orbitals. The frontier levels are that calculation's too, where the lowest empty one is often a diffuse state, and the dipole is about the centre of mass.", "tests": "Of 464 species that were searched again with twice the starts, 13 came out over 14 kJ/mol lower with outer waters, which is 2.5 powers of ten in a constant, and 13 as much higher. The largest fall was 25 kJ/mol. Of 925 searches of outer waters on ions that had several, 1 ended over 25 kJ/mol above their middle one, or the lower of two. Such a stray is left out, but wouldn't be noticed in a complex with a ligand, which nearly always has only one. In 189 reactions with no outer waters, ωB97M-V/def2-QZVPPD was 2.9 kJ/mol from the main method on average (4.2% of their free energies' mean size). In 189 reactions with no outer waters, ωB97M-V by Psi4 was 0.9 kJ/mol from the main method on average (1.3% of their free energies' mean size).", "runs": "The runs below include those on rival forms, whose warnings needn't apply to the forms that are used."}, "results": [{"model": "with 12 outer waters", "equation": "[Sr(H₂O)₉]²⁺ + H₂PO₄⁻ ⇌ [Sr(H₂PO₄)(H₂O)₇]⁺ + 2 H₂O", "known_error": "Against 553 binding constants that were measured, or follow from measured constants, ωB97M-V's values with 12 outer waters were 2.5 powers of ten off on average (50% of their mean size), with a mean error of +1.8. The other methods' average misses were: PBE0-D3(BJ) 3.3, r²SCAN-D4 2.9, CCSD(T) 2.5 (on 131). Between like-charged cases that differ only in the ion or the ligand, the 2741 changes were off by 67% of their measured mean size, and 92% of the 1754 of a power of ten or more had the right sign. Within one oxidation state, the 2708 changes were off by 67% of their measured mean size, and 92% of the 1736 of a power of ten or more had the right sign. The check of ωB97M-V, whose marks were 2 powers of ten, 50% and 85%, was missed. For the 270 with a ligand that we class, like this one, as binding by one donor, the mean error was +0.3, with a standard deviation of 1.9. For the 137 with this case's charges, the mean error was +1.3, with a standard deviation of 2.0. For the 11 with this ion, the mean error was +0.3, with a standard deviation of 3.9. For the 30 with this ligand, the mean error was −0.5, with a standard deviation of 2.0.", "scatter": "Independent searches of one solute's outer waters scatter by about 6 kJ/mol, which here is a standard deviation of about 1.4 in the value.", "log₁₀ K of binding": {"ωB97M-V": -0.9, "PBE0-D3(BJ)": 1.1, "r²SCAN-D4": -0.8}, "agreement": "The 3 methods differ in sign, and span 2.0. They share the structures and the model of the water, whose errors aren't in that spread."}, {"model": "with no outer waters", "equation": "[Sr(H₂O)₉]²⁺ + H₂PO₄⁻ ⇌ [Sr(H₂PO₄)(H₂O)₇]⁺ + 2 H₂O", "known_error": "Against 553 binding constants that were measured, or follow from measured constants, ωB97M-V's values with no outer waters were 9.3 powers of ten off on average (185% of their mean size), with a mean error of +9.3. The other methods' average misses were: PBE0-D3(BJ) 10.0, r²SCAN-D4 10.1, LC-ωPBE-D3(BJ) 10.4, CCSD(T) 9.1 (on 188). Between like-charged cases that differ only in the ion or the ligand, the 2741 changes were off by 121% of their measured mean size, and 93% of the 1754 of a power of ten or more had the right sign. Within one oxidation state, the 2708 changes were off by 120% of their measured mean size, and 93% of the 1736 of a power of ten or more had the right sign. The check of ωB97M-V, whose marks were 2 powers of ten, 50% and 85%, was missed. For the 270 with a ligand that we class, like this one, as binding by one donor, the mean error was +6.9, with a standard deviation of 5.1. For the 137 with this case's charges, the mean error was +7.7, with a standard deviation of 4.2. For the 11 with this ion, the mean error was +4.6, with a standard deviation of 4.9. For the 30 with this ligand, the mean error was +6.5, with a standard deviation of 3.8.", "log₁₀ K of binding": {"ωB97M-V": 2.8, "PBE0-D3(BJ)": 4.1, "r²SCAN-D4": 3.1, "LC-ωPBE-D3(BJ)": 3.8}, "agreement": "The 4 methods agree in sign, and span 1.3, or 46% of ωB97M-V's value. They share the structures and the model of the water, whose errors aren't in that spread.", "in_another_continuum": {"ωB97M-V in C-PCM": 4.1}}], "free_energy's_parts_kJ_per_mol": {"ωB97M-V energy in a vacuum": -640.9, "ωB97M-V SMD solvation": 615.6, "B3LYP-D4 nuclear motion, with spin and symmetry": 9.5, "total with no outer waters": -15.9, "ωB97M-V change to the model with outer waters": 21.2, "total with 12 outer waters": 5.3}, "species": [{"species": "[Sr(H₂O)₉]²⁺", "spin": "singlet", "coordination_number": 9, "shape": "tricapped trigonal prismatic", "bonds_to_the_centre": [{"donor": "H₂O", "B3LYP-D4_lengths_Å": [2.649, 2.651, 2.651, 2.652, 2.655, 2.657, 2.689, 2.695, 2.705], "ωB97M-V_bond_orders": [0.05, 0.05, 0.05, 0.05, 0.05, 0.05, 0.04, 0.04, 0.04]}], "ωB97M-V_charges_e": {"Sr": 1.78, "H₂O, on average": 0.02}, "most_positive_proton": {"on": "O", "ωB97M-V_charge_e": 0.421, "B3LYP-D4_bond_length_Å": 0.969}, "ωB97M-V_levels_eV": {"highest filled": -11.911, "lowest empty": 0.243}, "ωB97M-V_dipole_D": 2.16, "ωB97M-V_SMD_solvation_energy_kJ_per_mol": -810.6, "B3LYP-D4_zero_point_energy_kJ_per_mol": 547.8, "B3LYP-D4_symmetric_stretch_of_the_bonds_to_the_centre_cm⁻¹": 219, "symmetry_number": 6, "searched": {"relaxations by the learned potential": 264, "constitutions ranked by DFT": 10, "forms that DFT began to relax": 6}, "other_forms": [{"form": "[Sr(H₂O)₈]²⁺", "spin": "singlet", "shape": "square antiprismatic", "donors": {"H₂O": 8}, "free_energy_above_it_with_no_outer_waters_kJ_per_mol": {"ωB97M-V": 1.1, "PBE0-D3(BJ)": -2.7, "r²SCAN-D4": 2.9, "LC-ωPBE-D3(BJ)": -4.3}}, {"form": "[Sr(H₂O)₇]²⁺", "spin": "singlet", "shape": "capped trigonal prismatic", "donors": {"H₂O": 7}, "free_energy_above_it_with_no_outer_waters_kJ_per_mol": {"ωB97M-V": 0.8, "PBE0-D3(BJ)": -6.0, "r²SCAN-D4": 3.9, "LC-ωPBE-D3(BJ)": -8.9}}], "forms_compared_with_outer_waters": {"about": "Each is from its own search, and as DFT left it. Their free energies are by ωB97M-V and the learned potential's vibrations, and are unsure by about 10 kJ/mol. ", "forms": [{"form": "[Sr(H₂O)₉]²⁺", "spin": "singlet", "shape": "capped square antiprismatic", "donors": {"H₂O": 9}, "free_energy_kJ_per_mol": 0}, {"form": "[Sr(H₂O)₇]²⁺", "spin": "singlet", "shape": "capped trigonal prismatic", "donors": {"H₂O": 7}, "free_energy_kJ_per_mol": 7}]}, "its_clusters_with_outer_waters": [{"hydrogen_bonds_given_to_the_outer_waters": 16, "hydrogen_bonds_taken_from_them": 8, "ωB97M-V_charge_on_them_e": 0.35, "B3LYP-D4_bonds_to_the_centre_Å": {"H₂O": [2.667, 2.672, 2.692, 2.709, 2.725, 2.726, 2.738, 2.742, 2.793]}, "ωB97M-V_chemical_potential_less_that_with_no_outer_waters_kJ_per_mol": 20.3}, {"hydrogen_bonds_given_to_the_outer_waters": 15, "hydrogen_bonds_taken_from_them": 6, "ωB97M-V_charge_on_them_e": 0.44, "B3LYP-D4_bonds_to_the_centre_Å": {"H₂O": [2.648, 2.669, 2.695, 2.701, 2.701, 2.717, 2.749, 2.789, 2.792]}, "ωB97M-V_chemical_potential_less_that_with_no_outer_waters_kJ_per_mol": 24.8}]}, {"species": "H₂PO₄⁻", "spin": "singlet", "the_ligands'_movable_protons_are_on": {"phosphoryl O": 2}, "most_positive_proton": {"on": "O", "ωB97M-V_charge_e": 0.425, "B3LYP-D4_bond_length_Å": 0.972}, "ωB97M-V_most_negative_donor's_charge_e": -1.15, "ωB97M-V_levels_eV": {"highest filled": -10.237, "lowest empty": 0.925}, "ωB97M-V_dipole_D": 7.3, "ωB97M-V_SMD_solvation_energy_kJ_per_mol": -314.3, "B3LYP-D4_zero_point_energy_kJ_per_mol": 95.9, "symmetry_number": 1, "searched": {"relaxations by the learned potential": 176, "constitutions ranked by DFT": 1, "forms that DFT began to relax": 2}, "its_clusters_with_outer_waters": [{"hydrogen_bonds_given_to_the_outer_waters": 2, "hydrogen_bonds_taken_from_them": 7, "ωB97M-V_charge_on_them_e": -0.21, "ωB97M-V_chemical_potential_less_that_with_no_outer_waters_kJ_per_mol": -25.5}, {"hydrogen_bonds_given_to_the_outer_waters": 2, "hydrogen_bonds_taken_from_them": 8, "ωB97M-V_charge_on_them_e": -0.24, "ωB97M-V_chemical_potential_less_that_with_no_outer_waters_kJ_per_mol": -30.9}, {"hydrogen_bonds_given_to_the_outer_waters": 2, "hydrogen_bonds_taken_from_them": 6, "ωB97M-V_charge_on_them_e": -0.21, "ωB97M-V_chemical_potential_less_that_with_no_outer_waters_kJ_per_mol": -27.9}]}, {"species": "[Sr(H₂PO₄)(H₂O)₇]⁺", "spin": "singlet", "coordination_number": 8, "shape": "square antiprismatic", "bonds_to_the_centre": [{"donor": "phosphoryl O of H₂PO₄", "B3LYP-D4_lengths_Å": [2.537], "ωB97M-V_bond_orders": [0.06]}, {"donor": "H₂O", "B3LYP-D4_lengths_Å": [2.615, 2.625, 2.625, 2.626, 2.629, 2.637, 2.717], "ωB97M-V_bond_orders": [0.05, 0.05, 0.05, 0.05, 0.05, 0.05, 0.04]}], "ωB97M-V_charges_e": {"Sr": 1.78, "H₂PO₄": -0.96, "H₂O, on average": 0.02}, "the_ligands'_movable_protons_are_on": {"phosphoryl O": 2}, "most_positive_proton": {"on": "O", "ωB97M-V_charge_e": 0.432, "B3LYP-D4_bond_length_Å": 0.972}, "ωB97M-V_levels_eV": {"highest filled": -10.322, "lowest empty": 0.294}, "ωB97M-V_dipole_D": 25.7, "ωB97M-V_SMD_solvation_energy_kJ_per_mol": -447.8, "B3LYP-D4_zero_point_energy_kJ_per_mol": 532.3, "symmetry_number": 1, "searched": {"relaxations by the learned potential": 660, "constitutions ranked by DFT": 72, "forms that DFT began to relax": 17}, "other_forms": [{"form": "[Sr(H₂PO₄)(H₂O)₆]⁺", "spin": "singlet", "shape": "capped trigonal prismatic", "donors": {"phosphoryl O of H₂PO₄": 1, "H₂O": 6}, "the_ligands'_movable_protons_are_on": {"phosphoryl O": 2}, "free_energy_above_it_with_no_outer_waters_kJ_per_mol": {"ωB97M-V": 3.4, "PBE0-D3(BJ)": 1.5, "r²SCAN-D4": 5.2, "LC-ωPBE-D3(BJ)": 0.4}}, {"form": "[Sr(H₂PO₄)(H₂O)₈]⁺", "spin": "singlet", "shape": "tricapped trigonal prismatic", "donors": {"phosphoryl OH of H₂PO₄": 1, "H₂O": 8}, "the_ligands'_movable_protons_are_on": {"phosphoryl O, bound to the centre": 1, "phosphoryl O": 1}, "free_energy_above_it_with_no_outer_waters_kJ_per_mol": {"ωB97M-V": 22.2, "PBE0-D3(BJ)": 24.3, "r²SCAN-D4": 20.6, "LC-ωPBE-D3(BJ)": 27.7}}], "B3LYP-D4_harmonic_wavenumbers_cm⁻¹": "12i 29 34 42 51 63 64 70 74 79 82 87 96 98 112 112 126 129 132 138 166 172 178 180 185 190 198 198 204 210 217 220 230 232 232 246 274 333 340 349 358 363 367 382 402 423 457 475 494 504 729 764 833 856 996 1071 1168 1205 1572 1574 1575 1575 1578 1578 1593 3318 3360 3752 3754 3768 3769 3770 3770 3771 3822 3826 3846 3848 3848 3848 3850", "B3LYP-D4_atoms_Å": "Sr 0.000 0.000 0.000; O -1.886 0.717 -1.538; P -1.796 1.164 -2.973; O -0.986 2.550 -3.033; O -3.229 1.607 -3.542; O -1.237 0.171 -3.949; O 2.612 -0.243 0.109; O -0.651 2.346 0.993; O 0.430 -1.225 -2.283; O 0.583 -0.072 2.571; O -2.210 -0.794 1.151; O 0.445 -2.527 0.557; O 1.146 2.011 -1.423; H 1.433 2.771 -0.890; H -2.236 -1.204 2.029; H 0.058 0.410 3.229; H -1.283 2.894 0.502; H 1.323 -1.347 -2.638; H 3.224 0.508 0.141; H 0.259 -3.212 -0.103; H -0.096 -0.807 -3.009; H 1.917 1.780 -1.967; H 3.037 -0.938 0.633; H -3.018 -0.262 1.097; H 1.503 0.035 2.858; H -0.897 2.452 1.924; H 0.184 -2.918 1.405; H -3.716 2.218 -2.963; H -0.163 2.494 -2.481", "its_clusters_with_outer_waters": [{"hydrogen_bonds_given_to_the_outer_waters": 13, "hydrogen_bonds_taken_from_them": 4, "ωB97M-V_charge_on_them_e": 0.49, "B3LYP-D4_bonds_to_the_centre_Å": {"phosphoryl O of H₂PO₄": [2.593], "H₂O": [2.607, 2.623, 2.634, 2.672, 2.716, 2.724, 2.731]}, "ωB97M-V_chemical_potential_less_that_with_no_outer_waters_kJ_per_mol": -2.4}], "the_first_cluster's_B3LYP-D4_atoms_Å": "Sr 0.000 0.000 0.000; O -1.863 0.815 -1.609; P -1.661 1.281 -3.042; O -0.768 2.612 -2.997; O -3.013 1.797 -3.689; O -1.070 0.257 -3.970; O 2.637 -0.624 0.179; O -0.693 2.355 1.195; O 0.452 -1.236 -2.269; O 0.988 0.284 2.523; O -2.180 -0.710 1.243; O 0.068 -2.570 0.572; O 1.214 1.970 -1.337; H 1.496 2.675 -0.713; H -1.981 -1.089 2.127; H 0.387 0.811 3.082; H -1.502 2.696 0.747; H 1.398 -1.275 -2.515; H 3.062 0.117 0.663; H 0.937 -2.869 0.923; H -0.015 -0.764 -3.001; H 1.977 1.820 -1.953; H 2.744 -1.417 0.753; H -2.848 -0.020 1.435; H 1.823 0.800 2.439; H -0.983 2.136 2.104; H -0.583 -2.879 1.220; H -3.503 2.518 -3.180; H 0.007 2.491 -2.373; O 2.547 -2.919 1.725; H 3.128 -3.690 1.804; H 2.175 -2.742 2.625; O -4.328 3.628 -2.322; H -4.027 4.528 -2.521; H -3.963 3.420 -1.424; O 1.664 3.611 0.817; H 0.753 3.318 1.074; H 1.681 4.577 0.885; O 2.334 -1.873 6.387; H 1.879 -1.253 6.979; H 3.249 -1.553 6.360; O -3.815 1.396 2.211; H -4.633 1.226 2.701; H -3.109 1.510 2.886; O -1.448 1.335 3.747; H -1.387 1.767 4.612; H -1.519 0.365 3.926; O 3.187 1.502 -3.140; H 4.025 1.946 -2.940; H 3.350 0.544 -2.957; O 1.156 -2.045 3.888; H 1.584 -1.945 4.770; H 1.204 -1.156 3.454; O -1.530 -1.419 3.862; H -2.104 -1.941 4.443; H -0.616 -1.778 3.976; O 3.253 -1.107 -2.399; H 3.174 -0.985 -1.418; H 3.935 -1.780 -2.542; O 3.267 1.608 1.748; H 2.831 2.442 1.448; H 4.023 1.873 2.293; O -3.088 2.707 -0.108; H -3.534 2.291 0.662; H -2.722 1.954 -0.642"}], "run_times": ["a search by a learned potential (OrbMol-v2, with a cheap continuum), with single points by B3LYP-D4 in C-PCM water in PySCF, 3 runs (3 to 28 atoms): 18 to 213 s each on 8 vCPUs (AMD EPYC, Intel Xeon).", "relaxation of the likeliest forms by B3LYP-D4 in C-PCM water, in PySCF (28 atoms): 1,068 s on 8 vCPUs (AMD EPYC).", "a search by a learned potential (OrbMol-v2, with a cheap continuum), with single points and forces by B3LYP-D4 in C-PCM water in PySCF (28 atoms): 364 s on 8 vCPUs (AMD EPYC).", "relaxation of the likeliest forms by B3LYP-D4 in C-PCM water, in PySCF, 2 runs (3 to 7 atoms): 17 to 50 s each on 4 vCPUs (AMD EPYC).", "vibrations by B3LYP-D4 in C-PCM water, in PySCF, 2 runs (3 to 7 atoms): 5 to 67 s each on 4 vCPUs (AMD EPYC).", "def2-TZVPD single points in PySCF, in four functionals in SMD water, and in ωB97M-V also in C-PCM and a vacuum, 12 runs (3 to 28 atoms): 11 to 1,109 s each on 4 vCPUs (AMD EPYC, Intel Xeon).", "vibrations by B3LYP-D4 in C-PCM water, in PySCF, 5 runs (22 to 29 atoms): 413 to 1,461 s each on 16 vCPUs (AMD EPYC, Intel Xeon).", "a search of outer waters by a learned potential (OrbMol-v2, with a cheap continuum), 8 runs (43 to 65 atoms): 651 to 1,968 s each on 32 vCPUs (AMD EPYC, Intel Xeon).", "relaxation with outer waters by B3LYP-D4 in C-PCM water, in PySCF, 7 runs (43 to 64 atoms): 320 to 979 s each on 16 vCPUs (AMD EPYC, Intel Xeon).", "def2-TZVPD single points in PySCF, in three functionals in SMD water, 3 runs (64 to 65 atoms): 872 to 1,041 s each on 32 vCPUs (AMD EPYC, Intel Xeon).", "def2-TZVPD single points in PySCF, in three functionals in SMD water, 5 runs (43 to 58 atoms): 411 to 1,082 s each on 16 vCPUs (AMD EPYC).", "vibrations with outer waters by B3LYP-D4 in C-PCM water, in PySCF, 13 runs (43 to 65 atoms): 1,238 to 3,493 s each on 32 vCPUs (AMD EPYC, Intel Xeon).", "a search by a learned potential (OrbMol-v2, with a cheap continuum), with single points by B3LYP-D4 in C-PCM water in PySCF (29 atoms): 611 s on 16 vCPUs (AMD EPYC).", "relaxation of the likeliest forms by B3LYP-D4 in C-PCM water, in PySCF, 4 runs (29 to 32 atoms): 529 to 1,731 s each on 16 vCPUs (AMD EPYC, Intel Xeon).", "a search by a learned potential (OrbMol-v2, with a cheap continuum), with single points and forces by B3LYP-D4 in C-PCM water in PySCF, 2 runs (32 atoms): 616 to 684 s each on 16 vCPUs (AMD EPYC, Intel Xeon).", "def2-TZVPD single points in PySCF, in four functionals in SMD water, and in ωB97M-V also in C-PCM and a vacuum, 7 runs (29 to 32 atoms): 633 to 1,056 s each on 8 vCPUs (AMD EPYC, Intel Xeon).", "vibrations by B3LYP-D4 in C-PCM water, in PySCF, 2 runs (32 atoms): 830 to 1,044 s each on 32 vCPUs (AMD EPYC).", "relaxation with outer waters by B3LYP-D4 in C-PCM water, in PySCF (65 atoms): 1,044 s on 32 vCPUs (AMD EPYC)."]}